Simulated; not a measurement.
{"material": "phosphorene on In₂Se₃-tet", "family": "stacked monolayers of unlike semiconductors", "design": {"first": "In2Se3-tet", "second": "phosphorene"}, "what": "The band offsets of one monolayer on another. The barrier for an electron is the second sheet's conduction edge less the first's, and for a hole the first's valence edge less the second's. Where a sheet's two faces are of different elements, the one named last faces the other sheet. A polar sheet's free structure may be given either way up. No sheet's stability was tested. Structures are Cartesian, in Å.", "method": "Each free sheet is relaxed in r²SCAN+rVV10 within its structure type, after a rough relaxation in PBEsol. Its band edges against the vacuum are HSE06's, with r²SCAN's shift by spin–orbit coupling. A slightly strained common cell, relaxed in r²SCAN+rVV10, adds the dipole that joining makes. It stands for a twisted or incommensurate stack, on which the spacing and binding depend. The sheets' mixing of states and screening of each other are left out, as are excitons, and an alloy is one ordered cell. All is in VASP, without spin polarisation.", "check_against_measurements": {"summary": "No barrier for electrons was scored against a measurement in this family. Five between dichalcogenides of Mo, W or Pt were missed by 0.07 eV on average (Baranowski 2017, Li 2021, Catanzaro 2023, Zhao 2024, Zhang 2025). The one that was found for another sheet, from MoS₂ into BN, is converted from two measurements for holes that disagree (Xing 2020, Huberich 2026), and the calculation is 1.3 eV under their mean. The barrier for holes failed its check, mostly through doubtful measurements that it missed by up to 2.8 eV, as from WSe₂ into SnS₂ (Zribi 2019). It was 0.4 to 0.5 eV too small into BN from three dichalcogenides (Ulstrup 2019, Sushko 2020, Magorrian 2022), and 0.4 too large from MoSe₂ into PbI₂ (Xiao 2020). From WS₂ into GaS it is 0.97 eV, against 0.58 for stoichiometric GaS and 0.92 for a sulphur-poor film (Lu 2021). The least change below is a guess from those misses. No binding energy was checked.", "properties": {"barrier for electrons": {"bar": "unchecked", "least_change_taken_as_resolved": "0.6 eV"}}, "failed": {"barrier for holes": "an error in a change of 1.12 eV, against a bar of 0.35 and 1.07 for predicting no change, mostly through three doubtful measurements among nine"}}, "caution": "Some of these results are doubtful; see the notes after them.", "first": {"name": "In2Se3-tet", "formula": "In2Se3", "structure_type": "the polar α form, whose octahedral In is nearer the other sheet for oct, and whose tetrahedral In for tet", "edges_against_the_facing_vacuum_eV": {"r2SCAN": {"valence": -5.31, "conduction": -4.104}, "HSE06": {"valence": -5.556, "conduction": -3.999}, "HSE06_with_spin_orbit_shift": {"valence": -5.501, "conduction": -3.997}}, "edges_in_this_cell's_zone": ["Γ", "Γ"], "gap_eV": 1.504, "least_direct_gap_eV": 1.504, "vacuum_rise_from_far_to_facing_side_eV": -1.433, "before_relaxing": {"symbols": ["Se", "In", "Se", "In", "Se"], "cell": [[4.0348, 0.0, 0.0], [-2.0174, 3.494239, 0.0], [0.0, 0.0, 20.217328]], "positions": [[0.0, 0.0, 7.0], [0.0, 2.329493, 8.199109], [0.0, 2.329493, 10.819109], [2.0174, 1.164746, 12.018218], [0.0, 0.0, 13.217328]]}, "relaxed": {"symbols": ["Se", "In", "Se", "In", "Se"], "cell": [[4.032916, 0.0, 0.0], [-2.016458, 3.492607, 0.0], [0.0, 0.0, 20.744168]], "positions": [[0.0, 0.0, 7.0], [-0.0, 2.328405, 8.237844], [-0.0, 2.328405, 10.748834], [2.016458, 1.164202, 12.42927], [0.0, 0.0, 13.744168]]}}, "second": {"name": "phosphorene", "formula": "P", "structure_type": "puckered, like black phosphorus", "edges_against_the_facing_vacuum_eV": {"r2SCAN": {"valence": -5.189, "conduction": -4.121}, "HSE06": {"valence": -5.442, "conduction": -3.887}, "HSE06_with_spin_orbit_shift": {"valence": -5.441, "conduction": -3.887}}, "edges_in_this_cell's_zone": ["0.09 Å⁻¹ from Γ", "Γ"], "gap_eV": 1.554, "least_direct_gap_eV": 1.555, "vacuum_rise_from_far_to_facing_side_eV": 0.0, "before_relaxing": {"symbols": ["P", "P", "P", "P"], "cell": [[3.2956, 0.0, 0.0], [0.0, 4.5368, 0.0], [0.0, 0.0, 16.0972]], "positions": [[0.0, 0.362944, 9.0972], [1.6478, 1.905456, 9.0972], [1.6478, 2.631344, 7.0], [0.0, -0.362944, 7.0]]}, "relaxed": {"symbols": ["P", "P", "P", "P"], "cell": [[3.280529, 0.0, 0.0], [0.0, 4.582374, 0.0], [0.0, 0.0, 16.082284]], "positions": [[0.0, 0.414175, 9.082284], [1.640265, 1.877012, 9.082284], [1.640265, 2.705361, 7.0], [0.0, 4.168199, 7.0]]}}, "alignment": "type II, with electrons in In₂Se₃-tet and holes in phosphorene, 1.39 eV apart", "barriers_from_first_into_second_eV": {"electron": 0.163, "hole": -0.114}, "stack": {"principal_strains": [[0.0091, -0.0194], [0.0206, -0.0089]], "spacing_A": 3.492, "rigid_binding_meV_per_A2": 15.02, "rise_of_second_sheet_by_the_dipole_eV": 0.054, "before_relaxing": {"symbols": ["Se", "In", "Se", "In", "Se", "Se", "In", "Se", "In", "Se", "Se", "In", "Se", "In", "Se", "Se", "In", "Se", "In", "Se", "Se", "In", "Se", "In", "Se", "Se", "In", "Se", "In", "Se", "Se", "In", "Se", "In", "Se", "Se", "In", "Se", "In", "Se", "Se", "In", "Se", "In", "Se", "Se", "In", "Se", "In", "Se", "Se", "In", "Se", "In", "Se", "Se", "In", "Se", "In", "Se", "P", "P", "P", "P", "P", "P", "P", "P", "P", "P", "P", "P", "P", "P", "P", "P", "P", "P", "P", "P", "P", "P", "P", "P", "P", "P", "P", "P", "P", "P", "P", "P", "P", "P", "P", "P", "P", "P", "P", "P", "P", "P", "P", "P"], "cell": [[13.934865, 0.0, 0.0], [7.306435, 12.003128, 0.0], [0.0, 0.0, 26.174452]], "positions": [[3.653217, 6.001564, 13.744168], [5.975695, 6.001564, 12.506324], [5.975695, 6.001564, 9.995334], [4.757955, 4.001043, 8.314898], [3.653217, 6.001564, 7.0], [7.193434, 8.002086, 13.744168], [9.515912, 8.002086, 12.506324], [9.515912, 8.002086, 9.995334], [8.298172, 6.001564, 8.314898], [7.193434, 8.002086, 7.0], [10.733651, 10.002607, 13.744168], [13.056129, 10.002607, 12.506324], [13.056129, 10.002607, 9.995334], [11.838389, 8.002086, 8.314898], [10.733651, 10.002607, 7.0], [0.0, 0.0, 13.744168], [2.322478, 0.0, 12.506324], [2.322478, 0.0, 9.995334], [8.411173, 10.002607, 8.314898], [0.0, 0.0, 7.0], [3.540217, 2.000521, 13.744168], [5.862695, 2.000521, 12.506324], [5.862695, 2.000521, 9.995334], [4.644955, 0.0, 8.314898], [3.540217, 2.000521, 7.0], [7.080433, 4.001043, 13.744168], [9.402911, 4.001043, 12.506324], [9.402911, 4.001043, 9.995334], [8.185171, 2.000521, 8.314898], [7.080433, 4.001043, 7.0], [10.62065, 6.001564, 13.744168], [12.943128, 6.001564, 12.506324], [12.943128, 6.001564, 9.995334], [11.725388, 4.001043, 8.314898], [10.62065, 6.001564, 7.0], [14.160867, 8.002086, 13.744168], [16.483344, 8.002086, 12.506324], [16.483344, 8.002086, 9.995334], [15.265605, 6.001564, 8.314898], [14.160867, 8.002086, 7.0], [17.701083, 10.002607, 13.744168], [6.088696, 10.002607, 12.506324], [6.088696, 10.002607, 9.995334], [4.870956, 8.002086, 8.314898], [17.701083, 10.002607, 7.0], [6.967433, 0.0, 13.744168], [9.28991, 0.0, 12.506324], [9.28991, 0.0, 9.995334], [15.378605, 10.002607, 8.314898], [6.967433, 0.0, 7.0], [10.507649, 2.000521, 13.744168], [12.830127, 2.000521, 12.506324], [12.830127, 2.000521, 9.995334], [11.612387, 0.0, 8.314898], [10.507649, 2.000521, 7.0], [14.047866, 4.001043, 13.744168], [2.435479, 4.001043, 12.506324], [2.435479, 4.001043, 9.995334], [1.217739, 2.000521, 8.314898], [14.047866, 4.001043, 7.0], [16.899383, 8.50504, 17.092168], [14.887527, 7.657265, 17.092168], [14.636244, 6.868251, 19.174452], [15.760586, 4.929281, 19.174452], [15.509303, 4.140267, 17.092168], [13.497448, 3.292491, 17.092168], [13.246165, 2.503477, 19.174452], [14.370507, 0.564507, 19.174452], [13.763186, 9.596234, 17.092168], [11.751331, 8.748459, 17.092168], [11.500048, 7.959445, 19.174452], [12.62439, 6.020475, 19.174452], [12.373107, 5.23146, 17.092168], [10.361251, 4.383685, 17.092168], [10.109969, 3.594671, 19.174452], [11.23431, 1.655701, 19.174452], [10.983027, 0.866686, 17.092168], [16.277607, 12.022039, 17.092168], [16.026324, 11.233025, 19.174452], [17.150666, 9.294055, 19.174452], [10.62699, 10.687427, 17.092168], [8.615134, 9.839652, 17.092168], [8.363852, 9.050638, 19.174452], [9.488193, 7.111668, 19.174452], [9.23691, 6.322654, 17.092168], [7.225055, 5.474878, 17.092168], [6.973772, 4.685864, 19.174452], [8.098114, 2.746894, 19.174452], [7.846831, 1.95788, 17.092168], [5.834975, 1.110104, 17.092168], [5.583693, 0.321091, 19.174452], [14.014469, 10.385249, 19.174452], [6.100714, 7.413847, 17.092168], [18.023724, 6.566072, 17.092168], [3.837576, 5.777058, 19.174452], [4.961917, 3.838088, 19.174452], [4.710634, 3.049073, 17.092168], [2.698779, 2.201298, 17.092168], [2.447496, 1.412284, 19.174452], [10.878273, 11.476442, 19.174452], [7.490793, 11.778621, 17.092168], [19.413803, 10.930846, 17.092168], [19.16252, 10.141832, 19.174452], [6.351997, 8.202862, 19.174452]]}, "relaxed": {"symbols": ["Se", "In", "Se", "In", "Se", "Se", "In", "Se", "In", "Se", "Se", "In", "Se", "In", "Se", "Se", "In", "Se", "In", "Se", "Se", "In", "Se", "In", "Se", "Se", "In", "Se", "In", "Se", "Se", "In", "Se", "In", "Se", "Se", "In", "Se", "In", "Se", "Se", "In", "Se", "In", "Se", "Se", "In", "Se", "In", "Se", "Se", "In", "Se", "In", "Se", "Se", "In", "Se", "In", "Se", "P", "P", "P", "P", "P", "P", "P", "P", "P", "P", "P", "P", "P", "P", "P", "P", "P", "P", "P", "P", "P", "P", "P", "P", "P", "P", "P", "P", "P", "P", "P", "P", "P", "P", "P", "P", "P", "P", "P", "P", "P", "P", "P", "P"], "cell": [[13.934865, 0.0, 0.0], [7.306435, 12.003128, 0.0], [0.0, 0.0, 26.362957]], "positions": [[17.588412, 5.988372, 13.765638], [5.978263, 6.015164, 12.520215], [5.976471, 5.997088, 10.009354], [4.759642, 3.991242, 8.323602], [17.585963, 6.011505, 7.001151], [7.199696, 7.989145, 13.772786], [9.5111, 8.014599, 12.518259], [9.518269, 7.996208, 10.007691], [8.300723, 5.991798, 8.326063], [7.192708, 8.011052, 7.000696], [10.734458, 9.986345, 13.764737], [13.05773, 10.020764, 12.517961], [13.055738, 9.999724, 10.008382], [11.839454, 7.992803, 8.322588], [10.731244, 10.013817, 7.001736], [-0.000937, -0.013762, 13.761546], [2.322317, 0.015367, 12.517984], [2.323598, -0.00436, 10.009533], [8.411785, 9.991965, 8.323531], [-0.002203, 0.010174, 7.001859], [3.547644, 1.986958, 13.765813], [5.866451, 2.01552, 12.517946], [5.864126, 1.994742, 10.007342], [4.648283, -0.008965, 8.325589], [3.539397, 2.009898, 7.001421], [7.081273, 3.986216, 13.776012], [9.398615, 4.015628, 12.520346], [9.403165, 3.998285, 10.008982], [8.186447, 1.991524, 8.322843], [7.078583, 4.011609, 7.000347], [10.625767, 5.988761, 13.771694], [12.938829, 6.018294, 12.516698], [12.945219, 5.997268, 10.007975], [11.725576, 3.991545, 8.323544], [10.618807, 6.01158, 7.000163], [14.159083, 7.992437, 13.766216], [16.48314, 8.021884, 12.519577], [16.48342, 7.997761, 10.009212], [15.267974, 5.992275, 8.325197], [14.159937, 8.011909, 7.001731], [17.703368, 9.992377, 13.776464], [20.017792, 10.015091, 12.518629], [20.023855, 9.997195, 10.008135], [18.807858, 7.99318, 8.32269], [17.699292, 10.012658, 7.000204], [6.97244, -0.012924, 13.775363], [9.28911, 0.014884, 12.51937], [9.291122, -0.004002, 10.008744], [15.380086, 9.993574, 8.323546], [6.965871, 0.009837, 7.0], [10.505245, 1.991415, 13.773496], [12.822044, 2.017139, 12.520217], [12.831167, 1.996773, 10.009852], [11.613532, -0.009886, 8.325717], [10.507094, 2.009907, 7.001305], [14.051323, 3.991177, 13.765084], [2.435828, 4.017009, 12.516576], [2.435541, 3.995249, 10.007621], [1.219617, 1.991911, 8.322394], [14.045487, 4.011867, 7.001435], [16.914061, 8.494804, 17.262975], [14.873707, 7.65479, 17.271501], [14.651054, 6.863952, 19.353615], [15.74322, 4.935877, 19.343117], [15.524896, 4.134423, 17.257675], [13.480444, 3.292571, 17.261419], [13.262887, 2.500697, 19.348625], [0.420917, 0.572483, 19.362957], [13.780319, 9.58875, 17.254888], [11.736653, 8.751908, 17.25302], [11.515153, 7.953388, 19.336492], [12.609838, 6.026857, 19.336262], [12.390994, 5.227015, 17.251129], [10.345309, 4.390221, 17.252787], [10.12538, 3.589268, 19.338627], [11.221291, 1.663693, 19.35003], [11.003438, 0.860828, 17.267322], [8.96106, 0.021875, 17.250734], [16.040894, 11.229201, 19.336178], [17.136775, 9.302995, 19.340978], [10.643107, 10.687936, 17.265412], [8.599254, 9.848932, 17.257004], [8.378163, 9.04269, 19.339317], [9.473414, 7.117534, 19.343536], [9.246492, 6.321638, 17.261079], [7.205454, 5.48403, 17.262821], [6.985876, 4.676144, 19.342445], [8.084407, 2.753041, 19.334483], [7.861442, 1.951405, 17.248871], [5.815677, 1.117405, 17.257482], [5.597285, 0.314891, 19.34248], [14.000155, 10.392894, 19.337747], [6.108963, 7.411819, 17.270796], [4.073582, 6.569459, 17.282521], [3.849226, 5.769372, 19.359259], [4.944472, 3.842859, 19.341607], [4.721664, 3.047148, 17.255093], [2.676012, 2.20278, 17.266422], [2.462183, 1.406095, 19.351707], [10.862205, 11.480887, 19.349312], [7.510233, 11.77973, 17.281887], [19.40299, 10.936237, 17.257726], [19.177374, 10.135259, 19.340432], [6.337497, 8.209565, 19.348913]]}}, "notes_on_the_results": {"warnings": ["One barrier is too near zero for this method to settle the type of alignment."]}, "run_times": ["r²SCAN+rVV10 relaxation of a free sheet in VASP, on 8×8 k-points (5 atoms): 721 s on 16 vCPUs (AMD EPYC).", "r²SCAN and HSE06 bands of a free sheet in VASP, on 12×12 k-points (5 atoms): 525 s on 16 vCPUs (Intel Xeon).", "r²SCAN bands of a free sheet with spin–orbit coupling in VASP, on 24×24 k-points (5 atoms): 746 s on 16 vCPUs (AMD EPYC).", "r²SCAN+rVV10 relaxation of a free sheet in VASP, on 10×7 k-points (4 atoms): 327 s on 16 vCPUs (Intel Xeon).", "r²SCAN and HSE06 bands of a free sheet in VASP, on 14×10 k-points (4 atoms): 232 s on 16 vCPUs (AMD EPYC).", "r²SCAN bands of a free sheet with spin–orbit coupling in VASP, on 42×30 k-points (4 atoms): 852 s on 16 vCPUs (AMD EPYC).", "r²SCAN+rVV10 search for the stack's spacing in VASP, on 2×2 k-points (104 atoms): 4,743 s on 60 vCPUs (AMD EPYC).", "r²SCAN+rVV10 relaxation of the stack in VASP, on 2×2 k-points (104 atoms): 2,172 s on 60 vCPUs (Intel Xeon).", "r²SCAN+rVV10 energy and dipole of the stack in VASP, on 2×2 k-points (104 atoms): 1,235 s on 60 vCPUs (Intel Xeon).", "r²SCAN+rVV10 energy and dipole of the stack's lower sheet in VASP, on 2×2 k-points (60 atoms): 470 s on 60 vCPUs (Intel Xeon).", "r²SCAN+rVV10 energy and dipole of the stack's upper sheet in VASP, on 2×2 k-points (44 atoms): 221 s on 60 vCPUs (Intel Xeon)."]}